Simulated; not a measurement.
{"formula": "NbVNi", "space_group": "Imma", "property": "Bader charges", "method": {"name": "r²SCAN, with Bader's analysis of the density", "program": "our DFT code", "known_error": "In our tests on over 100 crystals, our DFT code's and VASP's mean charges of an element differed by 0.01 e in the median, and by about 0.3 e at most, in perchlorates, where our DFT code's match a calculation with all the electrons."}, "notes": ["A Bader charge is not an oxidation state: in a salt it's usually smaller, and in an alloy it also counts how the atoms share the space.", "Our own script averages the atoms' charges, and gives any maximum of the density on a bond between two like atoms of a non-metal or metalloid to those atoms.", "Electrons between the atoms, as in an electride, count as an atom's unless the density has a maximum there."], "caution": "The crystal's structure or ground state is in some doubt; see the notes after the results.", "structure": {"cell": {"a": 4.794, "b": 4.988, "c": 6.972}, "sites": [["Nb", "4e", 0, 0.25, 0.623], ["V", "4c", 0.25, 0.25, 0.25], ["Ni", "4a", 0, 0, 0]], "relaxed_in": "r²SCAN", "starting_structure": "a calculated one from the Alexandria database"}, "values": {"mean_charges_e": {"Nb": 0.66, "V": 0.37, "Ni": -1.03}, "mean_basin_volumes_Å3": {"Nb": 15.7, "V": 11.7, "Ni": 14.3}}, "ground_state": {"method": "r²SCAN", "program": "our DFT code", "energy_above_hull_meV_per_atom": 44, "magnetic_order": "ferromagnetic"}, "notes_on_the_results": {"notes": ["The remaining notes are on the crystal's structure and ground state.", "The crystal lies 44 meV per atom above another structure of this formula, one from our own calculations in space group Ama2.", "DFT often gives a metal weak moments that the real one lacks, so this one's may not be real."]}, "run_times": {"this_property": ["Our DFT code, r²SCAN single point with Bader charges (6 atoms, 1,152 k-points, spin-polarised): 33 s on 16 vCPUs (Intel Xeon)."]}}